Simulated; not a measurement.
{"formula": "Sc2C", "space_group": "P-3m1", "property": "phonon spectrum", "method": {"name": "harmonic phonons by finite displacements in r²SCAN", "program": "The DFT code for the forces and phonopy 4.13 for the interpolation, with our own scripts for the force constants and sums", "known_error": "In our tests on crystals that r²SCAN makes magnetic metals, the highest optical frequency at Γ, without any longitudinal shift, was typically 4% from the measured one and at worst 19% (12 crystals), but it gave a stable ferromagnet (hcp Co) a large imaginary mode in two programs."}, "notes": ["The force constants are from frozen waves at 8 distinct wavevectors, on a superlattice that is at least 11 Å across. The softest waves were calculated again with more k-points.", "The electrons are smeared by 0.15 eV, which weakens any anomaly that comes from the Fermi surface.", "The sums over the modes are given whether or not the crystal survives to each temperature, and leave out anharmonicity, thermal expansion, the electrons' part and the spins' part.", "The k-points can move a metal's low modes far: in our tests a denser mesh raised one by half in one metal, and made a large imaginary one real in another.", "The spectrum is that of this magnetic state, and weak moments that the real metal lacks could hide an instability.", "An instability that the Fermi surface causes between the calculated wavevectors could be missed, as could a weak one to a uniform strain.", "The Debye temperature is that of a Debye spectrum with the same mean frequency, and can lie far from the usual one, which rests on the sound waves.", "The dispersion's lines are in the reciprocal axes of the conventional cell, and run from Γ up to the wave that doubles the primitive cell. A point with * is interpolated, which is least sure for the lowest branches, and can make a real mode imaginary.", "The remaining notes are on the crystal's structure and ground state.", "A real form can lie above another if it is made at high pressure or temperature. DFT can also misrank two forms, as r²SCAN puts rutile above anatase, and hcp Co above bcc."], "caution": "The crystal's structure or ground state is in some doubt; see the notes after the results.", "values": {"has_imaginary_modes": false, "highest_frequency_cm-1": 586, "optical_frequencies_at_gamma_cm-1": [208, 208, 343, 407, 407, 442], "frequencies_at_zone_boundary_cm-1": {"A": [35, 35, 115, 203, 203, 322, 407, 407, 474], "M": [186, 202, 214, 214, 289, 306, 424, 425, 582], "L": [194, 197, 203, 223, 276, 312, 406, 422, 586]}, "dispersion_cm-1": {"(ζ, 0, 0)": {"ζ = 0": [0, 0, 0, 208, 208, 343, 407, 407, 442], "ζ = 1/8*": [43, 72, 110, 209, 219, 331, 413, 443, 450], "ζ = 1/4*": [99, 131, 191, 213, 245, 316, 422, 447, 517], "ζ = 3/8*": [160, 171, 215, 223, 272, 309, 425, 435, 566], "ζ = 1/2": [186, 202, 214, 214, 289, 306, 424, 425, 582]}, "(ζ, ζ, 0)": {"ζ = 0": [0, 0, 0, 208, 208, 343, 407, 407, 442], "ζ = 1/6": [116, 152, 199, 220, 249, 313, 424, 455, 529], "ζ = 1/4*": [182, 197, 212, 244, 261, 304, 421, 475, 555], "ζ = 1/3": [211, 211, 219, 259, 259, 286, 413, 525, 525], "ζ = 1/2": [186, 202, 214, 214, 289, 306, 424, 425, 582]}, "(0, 0, ζ)": {"ζ = 0": [0, 0, 0, 208, 208, 343, 407, 407, 442], "ζ = 1/8*": [13, 13, 46, 207, 207, 340, 407, 407, 447], "ζ = 1/4*": [24, 24, 83, 206, 206, 333, 407, 407, 458], "ζ = 3/8*": [32, 32, 107, 204, 204, 326, 407, 407, 469], "ζ = 1/2": [35, 35, 115, 203, 203, 322, 407, 407, 474]}}, "density_of_states": {"bin_width_cm-1": 40, "percent_of_modes": [0, 1, 3, 6, 12, 22, 10, 11, 1, 0, 14, 8, 2, 5, 4]}, "mean_frequency_cm-1": 300, "mean_frequency_by_element_cm-1": {"Sc": 224, "C": 453}, "debye_temperature_of_the_mean_frequency_K": 576, "widest_gap_cm-1": 62, "branch_groups": [{"branches": 6, "range_cm-1": [0, 343], "kinetic_energy_percent": {"Sc": 97}}, {"branches": 3, "range_cm-1": [405, 586], "kinetic_energy_percent": {"C": 94}}], "zero_point_energy_meV_per_atom": 55.9, "vibrational_free_energy_meV_per_atom": {"50 K": 56, "100 K": 55, "200 K": 45, "298 K": 28, "600 K": -64, "1000 K": -242}, "vibrational_entropy_J_per_K_mol_atoms": {"50 K": 0.8, "100 K": 4.2, "200 K": 13.2, "298 K": 20.7, "600 K": 36.4, "1000 K": 48.8}, "isochoric_heat_capacity_J_per_K_mol_atoms": {"50 K": 2.2, "100 K": 8.6, "200 K": 17.0, "298 K": 20.6, "600 K": 23.7, "1000 K": 24.5}, "isochoric_specific_heat_at_298_K_J_per_g_K": 0.607, "mean_on_site_force_constant_N_per_m": {"Sc": 147, "C": 151}, "rms_displacement_along_one_axis_at_298_K_Å": {"Sc": 0.076, "C": 0.081}, "rms_displacement_along_one_axis_at_0_K_Å": {"Sc": 0.044, "C": 0.059}, "rms_displacement_by_axis_at_298_K_Å": {"Sc": {"c": 0.076, "perpendicular to c": 0.076}, "C": {"c": 0.087, "perpendicular to c": 0.077}}}, "structure": {"cell": {"a": 3.338, "c": 5.611}, "sites": [["Sc", "2d", "1/3", "2/3", 0.2185], ["C", "1a", 0, 0, 0]], "relaxed_in": "r²SCAN", "starting_structure": "a calculated one from the Materials Project"}, "ground_state": {"method": "r²SCAN", "program": "dft", "energy_above_hull_meV_per_atom": 26, "magnetic_order": "antiferromagnetic"}, "notes_on_the_results": {"notes": ["The zone's boundary is listed only where a wave doubles the cell. The softest mode there has 87% of its kinetic energy on Sc and 13% on C, and moves the atoms mostly perpendicular to c.", "The forces are those of its calculated antiferromagnetic order at 0 K.", "The remaining notes are on the crystal's structure and ground state.", "The crystal lies 26 meV per atom above another structure of this formula, one built by analogy with a form of Lu₂C, in space group R-3m.", "Only some starts reach its moments, and DFT often gives such a metal moments that the real one lacks, so this one's may not be real."]}, "run_times": {"this_property": ["r²SCAN single point, 28 runs (spin-polarised): from 54 s (6 atoms, 1,296 k-points) to 10 min (36 atoms, 216 k-points) on 16 vCPUs (AMD EPYC), summing to 1.8 h.", "phonopy, phonon spectrum and thermal properties from given force constants (3 atoms): 1 s on 4 vCPUs (AMD EPYC).", "phonopy, phonon density of states from given force constants (3 atoms): 1 s on 4 vCPUs (AMD EPYC).", "phonopy, phonon dispersion from given force constants (3 atoms): 2 s on 4 vCPUs (AMD EPYC).", "Together these used 28 vCPU-hours."]}}